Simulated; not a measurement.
{"formula": "CoIr3", "space_group": "C2/m", "property": "surface energy and work function", "of": {"face": "(1 0 0)", "terminations": ["CoIr, with 2 Ir at 2.17 Å beneath it as cut", "2 Ir, with CoIr at 2.17 Å beneath it as cut"]}, "method": {"name": "r²SCAN on a slab", "program": "dft", "known_error": "In our r²SCAN tests on four faces of Fe and Ni, work functions were 0.25 to 1.0 eV too low, and Fe's mean surface energy matched measurement; other magnets' are untested."}, "notes": ["The slab was started in the crystal's magnetic order, and no other was tried at the face.", "The surface stress is rough: in our test on one face of a metal, it went from 0.8 to 1.9 N/m with the mesh and the thickness.", "The moments are sizes, for each element's outermost atoms, however deep those lie. Each is within a sphere whose radius is about 0.4 of its atom's shortest bond, so a change in that bond at the face changes the value by that alone.", "The slab's two sides differ, so its energy and stress are their means, and any pair of numbers is in the order of the terminations.", "The slab is bare and stoichiometric. A learned potential (PET-OMat) chose its cut and starting positions, from which r²SCAN relaxed it, with its middle held. A reconstruction may have been missed, and no other thickness was tried.", "The values leave out spin–orbit coupling.", "The remaining notes are on the crystal's structure and ground state.", "r²SCAN puts the magnetic metals Cr, Fe and Co too low in energy beside many of their compounds, so one that has been made can seem unstable, most of all where that element is among its competing phases.", "r²SCAN can give a metal moments that are too large, or that the real one lacks, and can choose the wrong order."], "structure": {"cell": {"a": 8.836, "b": 2.693, "c": 4.62, "beta": 100.29}, "sites": [["Co", "2a", 0, 0, 0], ["Ir", "2d", 0, 0.5, 0.5], ["Ir", "4i", 0.2507, 0, 0.7532]], "relaxed_in": "r²SCAN", "starting_structure": "a calculated one from the Alexandria database", "slab": {"atoms": 32, "thickness_A": 17.4, "surface_cell": {"a": 2.69, "b": 9.24, "gamma": 90.0}}}, "values": {"mean_surface_energy_J_per_m2": 2.46, "work_function_eV": [5.15, 5.4], "mean_tensile_surface_stress_averaged_over_directions_N_per_m": 3.6, "outer_atoms_move_out_from_slab_middle_A": [{"Ir": -0.05, "Co": -0.03}, {"Ir": -0.05}], "moment_within_spheres_of_topmost_atoms_μB": [{"Co": 2.08}, {"Co": 2.12}], "their_moment_within_spheres_in_the_crystal_μB": [{"Co": 1.96}, {"Co": 1.96}]}, "ground_state": {"method": "r²SCAN", "program": "dft", "energy_above_hull_meV_per_atom": 4, "magnetic_order": "antiferromagnetic"}, "notes_on_the_results": {"notes": ["The cut breaks 24.1 Co–Ir (2.66 Å) and 24.1 Ir–Ir (2.67 to 2.68 Å) bonds per nm², for the two new faces together."]}, "run_times": {"this_property": ["The learned potential PET-OMat, first guess at the structure, which DFT may not use (16 atoms): 10 s on 4 vCPUs (AMD EPYC).", "The learned potential PET-OMat, screening and relaxations of candidate slabs, 3 runs (at most 96 atoms): from 24 s (1 face) to 2.2 min (13 faces) on 16 vCPUs, summing to 3.5 min.", "r²SCAN relaxation in a fixed cell, 4 runs (spin-polarised, cell with vacuum): from 81 s (32 atoms, 56 k-points, 4 steps) to 5.5 min (80 atoms, 16 k-points, 6 steps) on 16 vCPUs, summing to 12 min.", "r²SCAN single point, 7 runs (spin-polarised): from 53 s (16 atoms, 1,260 k-points) to 9.6 min (80 atoms, 36 k-points, cell with vacuum) on 16 vCPUs, summing to 26 min.", "Together these used 11 vCPU-hours.", "These runs were for 4 cuts of its faces together."]}}